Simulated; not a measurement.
{"formula": "NiRhBi6", "space_group": "C2/m", "property": "Bader charges", "method": {"name": "r²SCAN+rVV10, with Bader's analysis of the density", "program": "our DFT code", "known_error": "In our tests on over 100 crystals, our DFT code's and VASP's mean charges of an element differed by 0.01 e in the median, and by about 0.3 e at most, in perchlorates, where our DFT code's match a calculation with all the electrons."}, "notes": ["Sites are numbered by element in the order of the structure's list, and are given only where an element's atoms differ by 0.05 e or more.", "A Bader charge is not an oxidation state: in a salt it's usually smaller, and in an alloy it also counts how the atoms share the space.", "Our own script averages the atoms' charges, and gives any maximum of the density on a bond between two like atoms of a non-metal or metalloid to those atoms.", "Electrons between the atoms, as in an electride, count as an atom's unless the density has a maximum there.", "The values leave out spin–orbit coupling."], "values": {"mean_charges_e": {"Ni": -0.24, "Rh": -0.58, "Bi": 0.14}, "charges_of_unlike_sites_e": {"Bi1": 0.18, "Bi2": 0.09, "Bi3": 0.14, "Bi4": 0.14}, "mean_basin_volumes_Å3": {"Ni": 14.9, "Rh": 20.6, "Bi": 30.7}}, "structure": {"cell": {"a": 13.552, "b": 9.611, "c": 9.589, "beta": 134.92}, "sites": [["Ni", "4e", 0.25, 0.25, 0], ["Rh", "4f", 0.25, 0.25, 0.5], ["Bi", "4i", 0.1562, 0, 0.3191], ["Bi", "4i", 0.1626, 0, 0.9935], ["Bi", "8j", 0.0037, 0.3336, 0.6635], ["Bi", "8j", 0.1662, 0.3404, 0.1626]], "relaxed_in": "r²SCAN+rVV10", "starting_structure": "a calculated one from the Alexandria database"}, "ground_state": {"method": "r²SCAN+rVV10", "program": "our DFT code", "energy_above_hull_meV_per_atom": 18, "magnetic_order": "none"}, "run_times": {"this_property": ["Our DFT code, r²SCAN+rVV10 single point with Bader charges (16 atoms, 200 k-points): 52 s on 16 vCPUs (Intel Xeon)."]}}